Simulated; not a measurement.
{"formula": "(ClO2)BF4", "space_group": "Cc", "property": "lattice thermal conductivity", "of": {"temperature_K": 600}, "method": {"name": "the phonons' Boltzmann equation by relaxation times, with three-phonon and isotope scattering, and wave-like tunnelling between branches, on forces from r²SCAN+rVV10", "program": "The DFT code and phono3py 4.13, with our own scripts for the force constants", "known_error": "In our tests near 300 K, some in PBEsol, crystals that were too anharmonic for this method or had imaginary modes came out at 0.3 to 4 times the measured value."}, "notes": ["An element's sites are numbered in the order in which the structure lists them.", "Wavevectors q are in the reciprocal axes of the conventional cell.", "The remaining notes are on the crystal's structure and ground state.", "In a crystal of molecules, the gap in r²SCAN+rVV10 was typically 35 to 45% narrower than by G₀W₀ in our tests."], "caution": "Some of these results are doubtful; see the notes after them.", "values": {"conductivity_W_per_m_K": null}, "structure": {"cell": {"a": 5.226, "b": 8.246, "c": 9.389, "beta": 100}, "sites": [["B", "4a", 0, 0.0743, 0], ["Cl", "4a", 0.0024, 0.429, 0.2367], ["O", "4a", 0.4286, 0.2135, 0.8029], ["O", "4a", 0.4496, 0.0798, 0.2972], ["F", "4a", 0.1454, 0.2093, 0.048], ["F", "4a", 0.1423, 0.0684, 0.5482], ["F", "4a", 0.2632, 0.4264, 0.5471], ["F", "4a", 0.4526, 0.4299, 0.3457]], "relaxed_in": "r²SCAN+rVV10", "starting_structure": "a measured one from the Crystallography Open Database"}, "ground_state": {"method": "r²SCAN+rVV10", "program": "dft", "energy_above_hull_meV_per_atom": 0, "magnetic_order": "none"}, "notes_on_the_results": {"notes": ["The conductivity isn't settled, since the fitted force constants give imaginary phonons, among them one of 7i cm⁻¹ at q = (1/9, 0, −1/5) (in the Brillouin zone of Cc), moving the atoms mostly along b, with 51% of its kinetic energy on F (13% on F2 and 13% on F1), 22% on Cl and 20% on O (10% on O2), which may be the fit's error or a real instability.", "With the imaginary modes simply left out, phono3py gives 0.73 W/(m K) at 600 K, as a mean over directions, with principal values from 0.56 to 1.0. That is by relaxation times and tunnelling, and without four-phonon scattering. It may be far off, and counts as no value. In our test in DFT, five real crystals with modes of up to 110i cm⁻¹ came out at 0.3 to 1.9 times their measured conductivities.", "A separate calculation of its harmonic spectrum, by frozen waves, found no imaginary mode at its own wavevectors.", "The remaining notes are on the crystal's structure and ground state.", "Its volume ends 12% smaller than in the measured structure from which it began. The calculation leaves out thermal and zero-point expansion."]}, "run_times": {"this_property": ["Drawing of randomly displaced supercells: 2 s on 4 vCPUs (AMD EPYC).", "r²SCAN+rVV10 single point, 124 runs: from 5 s (48 atoms, 2×2×2 k-mesh) to 32 s (80 atoms, 6 k-points) on 16 vCPUs, summing to 18 min.", "r²SCAN+rVV10 single point, 22 runs (48 atoms, 6 k-points): 10 to 15 s each on 4 vCPUs (AMD EPYC), summing to 4.7 min.", "r²SCAN DFPT permittivity and Born charges with their ground state (16 atoms, 75 k-points, further k-points of its own for the field's response): 15 s on 16 vCPUs (AMD EPYC).", "phono3py, harmonic phonons, after a fit of force constants to given forces (16 atoms, 450 q-points): 6.0 min on 16 vCPUs (AMD EPYC).", "phono3py, phonon Boltzmann transport by relaxation times with three-phonon scattering, after a fit of force constants to given forces (16 atoms, 450 q-points): 8.4 min on 16 vCPUs (AMD EPYC).", "Together these used 8.9 vCPU-hours."]}}